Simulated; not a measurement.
{"formula": "NaCN", "space_group": "Pmmn", "property": "Seebeck coefficient against doping and temperature", "of": {"carriers": "electrons"}, "method": {"name": "Boltzmann equation at a constant relaxation time, on HSE06's bands with spin–orbit coupling, as our own script fitted them to its levels and r²SCAN's", "program": "The DFT code and BoltzTraP2 26.3.1", "known_error": "In our only tests with gaps over 1 eV in r²SCAN, on three oxides and TiCoSb, whose gaps reach 2.2 eV, it fell short of all 14 measured coefficients, typically by a third."}, "notes": ["BoltzTraP2 interpolated the bands from 472 k-points that symmetry leaves distinct, and misses further points near the edges by about 1 meV.", "Each mass is that of one parabolic band with as many electrons and the same conductivity or Seebeck coefficient.", "The values without an axis are for grains of all orientations side by side.", "While one sign of carrier conducts, the coefficient depends on how the relaxation time changes with energy, and not on its length. The second set of values has scattering in proportion to the density of states, which in doped crystals missed measurements by more, nearly always falling short, and sometimes had the wrong sign.", "Doping only moves the Fermi level in the static crystal's bands, which is crude at 10²¹ per cm³. Phonon drag and polarons are left out, and whether the crystal can be so doped or so heated isn't calculated.", "The remaining notes are on the crystal's structure and ground state.", "The gap in r²SCAN is typically 20 to 30% too narrow, by our tests."], "caution": "Some of these results are doubtful; see the notes after them.", "structure": {"origin_choice": 2, "cell": {"a": 3.604, "b": 5.392, "c": 4.853}, "sites": [["Na", "2a", 0.25, 0.25, 0.2147], ["C", "2b", 0.25, 0.75, 0.3768], ["N", "2b", 0.25, 0.75, 0.1361]], "relaxed_in": "r²SCAN", "starting_structure": "a calculated one from the Materials Project"}, "values": {"net_doping_per_cm3": [1e+18, 1e+19, 1e+20, 1e+21], "seebeck_coefficient_microvolt_per_K": {"300 K": [-734, -535, -337, -144], "600 K": [-797, -599, -401, -203], "900 K": [-832, -634, -435, -237]}, "seebeck_coefficient_with_scattering_by_density_of_states_microvolt_per_K": {"300 K": [-718, -520, -322, -133], "600 K": [-785, -587, -388, -193], "900 K": [-819, -620, -422, -224]}, "seebeck_coefficient_by_axis_microvolt_per_K": {"a": {"300 K": [-728, -529, -331, -139], "600 K": [-791, -593, -394, -197], "900 K": [-825, -627, -428, -230]}, "b": {"300 K": [-766, -568, -370, -175], "600 K": [-837, -639, -441, -241], "900 K": [-873, -675, -476, -276]}, "c": {"300 K": [-742, -544, -345, -145], "600 K": [-793, -594, -396, -196], "900 K": [-821, -623, -424, -225]}}, "conductivity_over_relaxation_time_1e18_per_ohm_m_s": {"300 K": [0.015, 0.15, 1.5, 16], "600 K": [0.016, 0.16, 1.6, 16], "900 K": [0.015, 0.15, 1.5, 15]}, "conductivity_over_relaxation_time_by_axis_1e18_per_ohm_m_s": {"a": {"300 K": [0.035, 0.35, 3.5, 34], "600 K": [0.034, 0.34, 3.4, 33], "900 K": [0.032, 0.32, 3.2, 32]}, "b": {"300 K": [0.0043, 0.043, 0.44, 5.2], "600 K": [0.006, 0.06, 0.6, 6.6], "900 K": [0.0072, 0.072, 0.72, 7.6]}, "c": {"300 K": [0.0066, 0.066, 0.67, 7.2], "600 K": [0.0069, 0.069, 0.69, 6.9], "900 K": [0.0065, 0.065, 0.65, 6.4]}}, "fermi_level_above_the_conduction_band_bottom_eV": {"300 K": [-0.16, -0.1, -0.04, 0.04], "600 K": [-0.37, -0.25, -0.13, 0.01], "900 K": [-0.59, -0.41, -0.23, -0.03]}, "conductivity_mass_in_electron_masses": {"300 K": [1.9, 1.9, 1.8, 1.8], "600 K": [1.8, 1.8, 1.8, 1.8], "900 K": [1.8, 1.8, 1.8, 1.8]}, "seebeck_mass_in_electron_masses": {"300 K": [6.4, 6.4, 6.3, 5.7], "600 K": [5.3, 5.3, 5.2, 4.9], "900 K": [4.6, 4.6, 4.6, 4.4]}, "highest_power_factor_over_relaxation_time_1e10_W_per_m_K2_s": {"300 K": 32, "600 K": 65, "900 K": 86}, "doping_at_that_power_factor_per_cm3": {"300 K": 8e+20, "600 K": 1e+21, "900 K": 1e+21}, "seebeck_coefficient_at_that_power_factor_microvolt_per_K": {"300 K": -159, "600 K": -203, "900 K": -237}, "gap_of_these_bands_eV": 6.85}, "ground_state": {"method": "r²SCAN", "program": "dft", "energy_above_hull_meV_per_atom": 191, "magnetic_order": "none"}, "notes_on_the_results": {"notes": ["The bands are r²SCAN's, corrected by a fit to HSE06's own levels at 64 k-points. Near the edges the fit misses a point that is left out of it by about 2 meV, on average.", "The bands have a gap of 6.85 eV, against a gap of 5.67 eV in r²SCAN with spin–orbit coupling.", "Within 0.3 eV of their bottom, the conduction bands have minima at the zone-boundary point k = (0.5, 0.5, 0.5) (one valley, shared by 2 bands) and at Γ (one valley, 0.15 eV higher). Here k is in the reciprocal axes of the conventional cell. Valleys with a barrier of under 15 meV between them count as one.", "The highest power factor is sought among the dopings of 10¹⁷ to 10²¹ per cm³ that give the coefficient the carriers' own sign, and leave the Fermi level within 0.5 eV of the gap. At 600 and 900 K it is still rising at one of those limits.", "The remaining notes are on the crystal's structure and ground state.", "Learned potentials relaxed some other structures of this formula and put them higher, and DFT didn't calculate them, so one may still be lower."]}, "run_times": {"this_property": ["r²SCAN+SOC single point with band energies, 4 runs (6 atoms, 120 k-points): from 6 s (bands at 44 k-points) to 16 s (bands at 246 k-points) on 16 vCPUs (Intel Xeon), summing to 42 s.", "r²SCAN+SOC single point with band energies, 2 runs (6 atoms, 120 k-points): 12 s (bands at 16 k-points) and 16 s (bands at 18 k-points) on 4 vCPUs (Intel Xeon).", "Gaussian-process model of a hybrid's correction to the bands, 3 runs: 1 s each on 4 vCPUs (AMD EPYC), summing to 3 s.", "HSE06+SOC single point with band energies, 2 runs (6 atoms, 54 k-points, light settings): 15 s (bands at 20 k-points) and 32 s (bands at 28 k-points) on 16 vCPUs (Intel Xeon).", "BoltzTraP2, band interpolation and Boltzmann transport (6 atoms, 8 bands, 472 irreducible k-points): 6 s on 4 vCPUs (AMD EPYC).", "BoltzTraP2, band interpolation and search for valleys (6 atoms, 8 bands, 472 irreducible k-points): 4 s on 4 vCPUs (AMD EPYC).", "Together these used 26 vCPU-minutes."]}}